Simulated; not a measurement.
{"formula": "Na2Mn3Cl8", "space_group": "R-3m", "property": "surface energy and band edges", "of": {"face": "(1 1 -2 3)", "termination": "0.5 Cl (out of 2 Cl), with half a plane of Mn at 0.69 Å, 1.5 Cl (out of 2 Cl) at 1.40 Å and Cl at 1.52 Å beneath it as cut"}, "method": {"name": "r²SCAN+U (U = 1.7 eV on Mn) on a slab, with HSE06 for the band edges that are marked so", "program": "dft", "known_error": "Magnets with a gap are untested, and on ten faces of other crystals ionisation energies were on average 0.8 eV too low in r²SCAN and 0.4 eV off in HSE06, and up to 1.7 and 1.1 too low. No slab in those tests had a U."}, "notes": ["The slab was started in the crystal's magnetic order, and no other was tried at the face.", "The band edges are the crystal's own, and leave out the face's states in the gap.", "The moments are sizes, for each element's outermost atoms, however deep those lie. Each is within a sphere whose radius is about 0.4 of its atom's shortest bond, so a change in that bond at the face changes the value by that alone.", "The cut isn't flat, but goes round some atoms.", "The cut breaks 6.2 Mn–Cl (2.55 to 2.57 Å) and 4.1 Na–Cl (2.81 to 2.86 Å) bonds per nm², for the two new faces together.", "With a U, the d or f electrons at a face may have several states, and no other was sought.", "The slab is bare and stoichiometric. A learned potential (PET-OMat) chose its cut and starting positions, from which r²SCAN+U relaxed it, with its middle held. A reconstruction may have been missed.", "The remaining notes are on the crystal's structure and ground state.", "In our tests on five chlorides and bromides, the gap in r²SCAN with a U was up to 1.5 eV too narrow.", "r²SCAN+U can choose the wrong magnetic order, or give one to a crystal that really has none."], "caution": "The crystal's structure or ground state is in some doubt; see the notes after the results.", "values": {"surface_energy_J_per_m2": 0.25, "ionisation_energy_eV": 7.09, "electron_affinity_eV": 2.9, "ionisation_energy_hse06_eV": 7.62, "electron_affinity_hse06_eV": 2.65, "gap_at_face_eV": 3.82, "filled_surface_states_above_valence_top_eV": 0.37, "tensile_surface_stress_averaged_over_directions_N_per_m": 0.2, "outer_atoms_move_out_from_slab_middle_A": {"Cl": -0.05}, "moment_within_spheres_of_topmost_atoms_μB": {"Mn": 4.34}, "their_moment_within_spheres_in_the_crystal_μB": {"Mn": 4.51}}, "structure": {"cell": {"a": 7.46, "c": 19.616}, "sites": [["Na", "6c", 0, 0, 0.3418], ["Mn", "9d", 0.5, 0, 0.5], ["Cl", "6c", 0, 0, 0.0952], ["Cl", "18h", 0.1585, 0.8415, 0.2399]], "relaxed_in": "r²SCAN+U (U = 1.7 eV on Mn)", "starting_structure": "a measured one from the Crystallography Open Database", "slab": {"atoms": 156, "thickness_A": 19.4, "surface_cell": {"a": 12.92, "b": 15.66, "gamma": 106.0}}}, "ground_state": {"method": "r²SCAN+U", "program": "dft", "energy_above_hull_meV_per_atom": 1, "magnetic_order": "antiferromagnetic", "kind_of_order_is_decided_in_this_method": false}, "notes_on_the_results": {"notes": ["The remaining notes are on the crystal's structure and ground state.", "The magnetic order is undecided, since the lowest states are too close to rank with confidence.", "The gap depends on the order: in r²SCAN+U and on the same k-points, another state, with a net moment of 15.0 μB per formula unit, has a gap that is 0.06 eV narrower."]}, "run_times": {"this_property": ["The learned potential PET-OMat, first guess at the structure, which DFT may not use (26 atoms): 13 s on 4 vCPUs (AMD EPYC).", "The learned potential PET-OMat, screening and relaxations of candidate slabs, 4 runs: from 30 s (at most 96 atoms, 1 face) to 9.6 min (at most 200 atoms, 5 faces) on 16 vCPUs, summing to 20 min.", "r²SCAN+U relaxation in a fixed cell, 8 runs (spin-polarised, cell with vacuum): from 24 s (26 atoms, 9 k-points, 4 steps) to 5.9 min (156 atoms, 4 k-points, 5 steps) on 16 vCPUs (AMD EPYC), summing to 16 min.", "r²SCAN+U single point, 13 runs (spin-polarised): from 15 s (26 atoms, 32 k-points) to 5.0 min (156 atoms, 4 k-points, cell with vacuum) on 16 vCPUs (AMD EPYC), summing to 16 min.", "r²SCAN+U single point, 4 runs (26 atoms, spin-polarised): from 21 s (18 k-points) to 44 s (9 k-points, cell with vacuum) on 4 vCPUs (AMD EPYC), summing to 2.2 min.", "r²SCAN+U single point with band energies, 4 runs (spin-polarised, cell with vacuum): from 37 s (52 atoms, 9 k-points, bands at 7 k-points) to 16 min (156 atoms, 4 k-points, bands at 14 k-points) on 16 vCPUs (AMD EPYC), summing to 24 min.", "r²SCAN+U single point with band energies (26 atoms, 16 k-points, bands at 1 k-point, spin-polarised): 22 s on 4 vCPUs (AMD EPYC).", "HSE06 single point with band energies (26 atoms, 16 k-points, bands at 1 k-point, spin-polarised): 58 s on 16 vCPUs (AMD EPYC).", "HSE06 single point, 4 runs (spin-polarised, cell with vacuum): from 47 s (26 atoms, 4 k-points) to 4.4 min (104 atoms, 1 k-point) on 16 vCPUs (AMD EPYC), summing to 9.7 min.", "Together these used 23 vCPU-hours.", "These runs were for 4 cuts of its faces together."]}}